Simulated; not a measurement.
{"formula": "CaZr(SO4)3", "space_group": "R3c", "property": "doping limits", "method": {"name": "r²SCAN supercells of the charged native defects, at one k-point, corrected for their size, and set against HSE06's band edges", "program": "VASP 6.6.1, with our DFT code for the band edges and the permittivity, and pydefect 0.10.1 for the correction", "known_error": "Where two crystals' limits differed by 0.75 eV or more, the one with the lower value had reached the higher measured carrier density in 26 of 26 p-type pairs, mostly against three oxides, and 36 of 47 n-type ones, and in wide gaps the limits can be too hopeful by 0.7 eV or more."}, "notes": ["The limits are from vacancies of Ca, Zr, S and O; the vacancy of a whole SO₄ ion; interstitial Ca, Zr, S and O; the antisites O on Ca, O on Zr, O on S, Ca on O, Zr on O, Zr on Ca, S on O, S on Zr, Ca on Zr and Zr on S. Of the sites of O, only three were calculated. Net charges are in brackets, with any spin. With its electrons paired, each is taken at its usual charges, or, if it has none, at growing charges of both signs, up to one that is too great for it, and beyond 4 only as far as its ions' full charges lead. Unpaired electrons are tried where one of those states has a level for them. A listed state needn't be the defect's stable one anywhere in the gap, and at a high charge may include carriers that the host traps beside it. No molecular ion was calculated as an interstitial. The supercell has 102 atoms, and its images lie 9.4 Å apart. There, at one mean-value k-point, away from Γ, VASP relaxed 128 defect structures with PBEsol, and then, with r²SCAN, each defect's best at each charge that it held. A relaxation stops, often at its first step in the second functional, once it is predicted to gain under 4 meV more in the first or 8 meV in the second, and that gain is counted. One that runs out of steps may have up to 50 meV left. The size correction (after Kumagai and Oba) uses a static permittivity of 7.2 to 7.4 by axis.", "A limit is the Fermi level at which the first of these native defects costs nothing, and says nothing of whether a dopant dissolves or is shallow.", "The remaining notes are on the crystal's structure and ground state.", "The gap in r²SCAN is typically 20 to 30% too narrow, by our tests."], "caution": "Some of these results are doubtful; see the notes after them.", "structure": {"cell": {"a": 8.993, "c": 23.618}, "sites": [["Ca", "6a", 0, 0, -0.0044], ["Zr", "6a", 0, 0, 0.2075], ["S", "18b", 0.0682, 0.3731, 0.2728], ["O", "18b", 0.0283, 0.2073, 0.5582], ["O", "18b", 0.0747, 0.2132, 0.2585], ["O", "18b", 0.0958, 0.4373, 0.6237], ["O", "18b", 0.1906, 0.4527, 0.3218]], "relaxed_in": "r²SCAN", "starting_structure": "a calculated one from the Materials Project"}, "values": {"host_band_gap_eV": 5.9, "p_type_limit_above_valence_band_eV": null, "n_type_limit_below_conduction_band_eV": null, "growth_for_these_limits": "the best for each doping", "are_only_lower_bounds": true}, "ground_state": {"method": "r²SCAN", "program": "our DFT code", "energy_above_hull_meV_per_atom": 2, "magnetic_order": "none"}, "notes_on_the_results": {"notes": ["Aligned by the mean electrostatic potential, HSE06's valence-band top lies 0.84 eV below r²SCAN's, and its conduction-band bottom 0.36 eV above r²SCAN's, whose gap is 4.70 eV with the supercell's settings. HSE06 can make a gap this wide too narrow, and both limits too hopeful. In our tests the limits were up to 0.7 eV too hopeful in main-group oxides and nitrides, and the gaps fell shortest in salts, while those of titanates and a tantalate were about right. The chemical potentials are bounded by the crystal's competing phases, calculated in our DFT code with r²SCAN at 0 K, and by O₂ at 1000 K and 1 bar, with free energies from CODATA and the NIST-JANAF tables. Any lower form of its own formula is ignored. These energies put the crystal 2 meV per atom above its competing phases of other formulas, which is within the functional's error, so it is taken as level with them, which narrows the chemical potentials' range or fixes them.", "p-type limit: not settled, since a calculation gave no energy for the O vacancy (2+), interstitial Zr (4+) and interstitial S (6+), which might pin first. The structures that did settle put it at 2.05 eV or more, counted from the valence-band top into the gap. With the Fermi level at that value, Zr on Ca (2+) costs nothing. This is with chemical potentials, counted from the elements at 0 K, of −8.40 eV for Ca, −10.58 eV for Zr, −1.55 eV for S and −1.10 eV for O, in equilibrium with O₂ gas at 1000 K and 1 bar, solid CaSO₄ from the Materials Project, solid Zr(SO₄)₂ from the Materials Project and solid CaS₂O₇ (structure by analogy). The limit depends on how stable solid CaS₂O₇ really is, for which only a predicted structure was used.", "In that growth, with the Fermi level at the valence-band top, the formation energies, in the order in which the donors would pin it, are −4.11 eV for Zr on Ca (2+), −1.95 eV for interstitial Ca (2+), −2.71 eV for Ca on O (4+), −1.09 eV for Ca on O (3+, spin 1/2), −0.68 eV for the SO₄ vacancy (2+), −0.99 eV for Zr on O (4+), −0.38 eV for Ca on O (2+), −0.37 eV for S on O (3+, spin 1/2), 0.08 eV for S on O (2+), 1.80 eV for Zr on O (3+, spin 1/2), 0.85 eV for Zr on Ca (+, spin 1/2), 1.88 eV for S on Zr (2+, spin 1), 1.73 eV for S on O (+, spin 1/2), 2.68 eV for interstitial Ca (+, spin 1/2), 5.56 eV for Zr on O (2+), 3.67 eV for the SO₄ vacancy (+, spin 1/2) and 9.52 eV for Zr on O (+, spin 1/2). For S on Zr (+) there is only a rough estimate from PBEsol, by which it would pin the Fermi level later. Zr on Ca (2+) has 6 O at 2.08 Å, where Ca had 6 O at 2.29 Å.", "n-type limit: not settled, since a calculation gave no energy for the S vacancy (6−) and interstitial O (2−), which might pin first. The structures that did settle put it at 1.83 eV or more, counted from the conduction-band bottom into the gap. With the Fermi level at that value, Ca on Zr (2−) costs nothing. This is with chemical potentials, counted from the elements at 0 K, of −6.84 eV for Ca, −7.47 eV for Zr, 0.00 eV for S and −1.88 eV for O, in equilibrium with elemental S, solid CaSO₄ from the Materials Project, solid Zr(SO₄)₂ from the Materials Project and solid ZrO₂ from the Materials Project.", "In that growth, with the Fermi level at the conduction-band bottom, the formation energies, in the order in which the acceptors would pin it, are −3.66 eV for Ca on Zr (2−), −2.45 eV for the Ca vacancy (2−), −1.16 eV for S on O (2−), −0.83 eV for O on Ca (3−, spin 1/2), 0.11 eV for Zr on S (2−), 0.43 eV for Ca on Zr (−, spin 1/2), 1.31 eV for O on Zr (3−, spin 1/2), 0.65 eV for S on O (−, spin 1/2), 2.66 eV for O on S (3−, spin 1/2), 2.33 eV for O on Ca (2−), 1.56 eV for the Ca vacancy (−, spin 1/2), 4.63 eV for O on Zr (2−), 5.50 eV for O on S (2−), 2.88 eV for Zr on S (−, spin 1/2), 7.21 eV for Zr on O (2−), 4.27 eV for O on Ca (−, spin 1/2), 8.27 eV for O on Zr (−, spin 1/2) and 9.25 eV for O on S (−, spin 1/2). For the Zr vacancy (4−) there is only a rough estimate from PBEsol, by which it would pin the Fermi level later. Ca on Zr (2−) has 6 O at 2.30 to 2.33 Å, where Zr had 6 O at 2.07 to 2.10 Å.", "O on Ca (4+), O on Ca (3+), O on Zr (4+), O on Zr (3+), Zr on O (6+), Zr on O (5+), S on O (4+) and S on Zr (3+) are left out, since each doesn't hold that charge here, and takes electrons from the valence band or from distant atoms. Ca on O (2−), Ca on O (−), Zr on O (4−), Zr on O (3−), S on O (4−) and S on O (3−) are left out, since each doesn't hold that charge here, and gives electrons to the conduction band or to distant atoms. O on Ca (2+), O on Zr (2+), O on S (2+), O on S (4+), O on Ca (4−), O on Zr (4−), O on Zr (6−), O on S (4−), O on S (6−), O on S (8−) and Zr on O (−) are left out, since each gave no energy, so a limit may in truth lie deeper in the gap. Whether a defect holds a charge was tested only in PBEsol or r²SCAN, so a state that is left out might be held with the Fermi level between r²SCAN's band edge and HSE06's. One of the runs for each of O on Zr (4+), Ca on O (4+), Zr on O (4+), Zr on O (6+), S on O (2+), S on O (4+), O on Ca (2−), O on Zr (2−), Ca on O (2−), Zr on O (2−), Zr on O (4−), S on O (2−) and S on O (4−) gave no usable energy, so a cheaper form may have been missed. A hole or an electron in a wide orbital that is made of a band's own states is taken to move with that band's edge from r²SCAN to HSE06. The formation energies above include that change, which is 0.36 eV for Zr on Ca (+, spin 1/2)."]}, "run_times": {"this_property": ["Our DFT code, r²SCAN single point (34 atoms, 16 k-points): 9 s on 4 vCPUs (AMD EPYC).", "Our DFT code, HSE06 single point (34 atoms, 16 k-points): 2.1 min on 16 vCPUs (Intel Xeon).", "Our DFT code, r²SCAN single point with band energies (34 atoms, 50 k-points, bands at 4 k-points): 22 s on 16 vCPUs (Intel Xeon).", "Our DFT code, r²SCAN DFPT Γ-point phonons, permittivity and Born charges with their ground state (34 atoms, 16 k-points, further k-points of its own for the field's response): 83 s on 16 vCPUs (AMD EPYC).", "pydefect, finite-size charge corrections, 122 runs: 2 to 6 s each on 4 vCPUs, summing to 5.0 min.", "Its runs, timed or not, include those on the perfect crystal, and any on an element, but not those behind its hull of competing phases."]}}